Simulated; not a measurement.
{"formula": "Ca2CuFeO3Se", "space_group": "P4/nmm", "property": "altermagnetism and spin splitting", "method": {"name": "r²SCAN", "program": "dft", "known_error": "Its classing of a given order agreed with a second analysis for all 137 antiferromagnets in our tests, so it is as sure as the calculated order and structure."}, "notes": ["In the calculated order, spins are opposed in all of the Fe–Fe pairs at 3.84 Å and in none at 5.42 Å. The real crystal's pattern can be another.", "The remaining notes are on the crystal's structure and ground state.", "r²SCAN can choose the wrong magnetic order, or give one to a crystal that really has none."], "caution": "The crystal's structure or ground state is in some doubt; see the notes after the results.", "values": {"is_altermagnet": false, "largest_spin_moment_within_a_sphere_μB": 3.6}, "measured": ["Measured on Ca2FeCuSeO3 (P-42m): ordered moment 4.02 μB (for Fe, 8 K, neutron powder diffraction)."], "structure": {"origin_choice": 2, "cell": {"a": 3.835, "c": 15.341}, "sites": [["Ca", "2c", 0.25, 0.25, 0.199], ["Ca", "2c", 0.25, 0.25, 0.4158], ["Cu", "2a", 0.75, 0.25, 0], ["Fe", "2c", 0.25, 0.25, 0.6836], ["O", "2c", 0.25, 0.25, 0.5608], ["O", "4f", 0.75, 0.25, 0.2947], ["Se", "2c", 0.25, 0.25, 0.896]], "relaxed_in": "r²SCAN", "starting_structure": "a calculated one from the Open Quantum Materials Database"}, "ground_state": {"method": "r²SCAN", "program": "dft", "energy_above_hull_meV_per_atom": 11, "magnetic_order": "antiferromagnetic"}, "notes_on_the_results": {"notes": ["It isn't an altermagnet, since a translation takes one spin's atoms to the other's, which makes the two spins' bands the same at every k-point. None of the orders that were searched is one.", "The remaining notes are on the crystal's structure and ground state.", "Without a U, the gap in r²SCAN of a compound with moments on an open d shell can be several times too narrow."]}}